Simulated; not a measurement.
{"formula": "Fe2TaGa", "space_group": "Fm-3m", "property": "altermagnetism and spin splitting", "method": {"name": "r²SCAN", "program": "dft", "known_error": "Its classing of a given order agreed with a second analysis for all 137 antiferromagnets in our tests, so it is as sure as the calculated order and structure."}, "notes": ["The values leave out spin–orbit coupling.", "The remaining notes are on the crystal's structure and ground state.", "r²SCAN puts the magnetic metals Cr, Fe and Co too low in energy beside many of their compounds, so one that has been made can seem unstable, most of all where that element is among its competing phases.", "r²SCAN can give a metal moments that are too large, or that the real one lacks, and can choose the wrong order."], "caution": "The crystal's structure or ground state is in some doubt; see the notes after the results.", "structure": {"cell": {"a": 5.972}, "sites": [["Fe", "8c", 0.25, 0.25, 0.25], ["Ta", "4a", 0, 0, 0], ["Ga", "4b", 0.5, 0.5, 0.5]], "relaxed_in": "r²SCAN", "starting_structure": "a calculated one from the Open Quantum Materials Database"}, "values": {"is_altermagnet": false, "largest_spin_moment_within_a_sphere_μB": 1.99}, "ground_state": {"method": "r²SCAN", "program": "dft", "energy_above_hull_meV_per_atom": 56, "magnetic_order": "antiferromagnetic"}, "notes_on_the_results": {"notes": ["In the calculated order, spins are opposed in 1/3 of the Fe–Fe pairs at 2.99 Å and in 2/3 at 4.22 Å. The real crystal's pattern can be another.", "It isn't an altermagnet, since a translation takes one spin's atoms to the other's, which makes the two spins' bands the same at every k-point. None of the orders that were searched is one.", "The remaining notes are on the crystal's structure and ground state.", "In its magnetic order, a distortion strains the crystal by up to 1.1%, which is averaged out in the structure that is given."]}}